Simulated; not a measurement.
{"formula": "Au4Si", "space_group": "C222_1", "property": "Mössbauer parameters", "of": {"nucleus": "197Au"}, "method": {"name": "r²SCAN", "program": "dft", "known_error": "Those of linear gold(I) were 11 to 38% too small, and those of square-planar gold(III) up to 1.9 mm/s off, most of all where the measured one is near zero."}, "notes": ["Spin–orbit coupling is left out, which can move the gradients at and beside Au. In our tests it moved some heavy elements' by next to nothing, and Bi's in Bi₂Se₃ by over half."], "values": {"sites": {"Au1": {"isomer_shift_mm_per_s": null, "quadrupole_splitting_mm_per_s": 2.06, "Vzz_1e21_V_per_m2": 19.2, "asymmetry": 0.27, "Vzz_axis": "at 76° to its shortest bond (to Si)"}, "Au2": {"isomer_shift_mm_per_s": null, "quadrupole_splitting_mm_per_s": 1.99, "Vzz_1e21_V_per_m2": 18.4, "asymmetry": 0.31, "Vzz_axis": "at 68° to its shortest bond (to Si)"}}}, "structure": {"cell": {"a": 5.979, "b": 7.811, "c": 7.854}, "sites": [["Au", "8c", 0.2132, 0.1803, 0.0077], ["Au", "8c", 0.2271, 0.0005, 0.3218], ["Si", "4b", 0, 0.726, 0.25]], "relaxed_in": "r²SCAN", "starting_structure": "a calculated one from the Open Quantum Materials Database"}, "ground_state": {"method": "r²SCAN", "program": "dft", "energy_above_hull_meV_per_atom": 0, "magnetic_order": "none"}, "notes_on_the_results": {"notes": ["The parameters are for atoms at rest. Velocities are for the γ ray of 77.3 keV. The splitting has the sign of eQVzz, for the ground level's tabulated quadrupole moment Q of +547 mb (Stone, IAEA, INDC(NDS)-0833, 2021). A site's number counts its element's sites in the structure's order.", "At Au1 the isomer shift comes out as +0.76 mm/s.", "At Au2 the isomer shift comes out as +0.93 mm/s.", "By Löwdin's projections in the DFT code, Au1's d orbitals hold 9.71 electrons, and dxy + dx²−y² − (dxz + dyz)/2 − dz² is −0.10, with z along the axis of Vzz; Au2's d orbitals hold 9.70 electrons, and dxy + dx²−y² − (dxz + dyz)/2 − dz² is −0.10, with z along the axis of Vzz. These counts move charge from anions to cations, so they compare only between sites with like neighbours, and to about 0.03 electron. A positive imbalance makes Vzz more positive, but uneven p orbitals, which aren't counted, often outweigh it.", "The isomer shift is against a source in Pt, from the density at the nucleus by a straight line that is fitted to the measured shifts of 12 sites. It misses those by nearly a fifth of their range, so the shift isn't given as a value."]}, "run_times": {"this_property": ["r²SCAN single point with electric field gradients (10 atoms, 2,352 k-points): 3.1 min on 16 vCPUs (Intel Xeon).", "r²SCAN single point with electric field gradients on a coarser k-mesh as a check (10 atoms, 968 k-points): 62 s on 4 vCPUs (Intel Xeon).", "r²SCAN single point (10 atoms, 500 k-points): 1.7 min on 4 vCPUs (Intel Xeon).", "Together these used 60 vCPU-minutes."]}}